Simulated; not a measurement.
{"material": "amorphous Sb₁₁Ge₁₀Se₆₇Te₁₂", "nominal_atomic_percent": {"Ge": 10.0, "Sb": 11.0, "Se": 67.0, "Te": 12.0}, "how_its_cells_were_made": "A learned potential (a NEP) cooled 6 melts of about 100 atoms (starting temperature 1200 K) at 0.7 K/ps, under 0.3 GPa, and another, PET-MAD, annealed them. VASP, in r²SCAN+rVV10 without spin, then relaxed each glass's atoms and volume at 0 K. The melts were cooled under a load, which was chosen to bring six trial glasses near their measured densities. So fast a quench leaves more disorder than a real glass has, and the composition may really crystallise or unmix.", "cell": "Number 2 of 6. One cell's values scatter about the glass's.", "atoms_in_the_cell": {"Ge": 10, "Sb": 12, "Se": 68, "Te": 12}, "structure": {"method": "A learned potential's quench, last relaxed in r²SCAN+rVV10 by our DFT code.", "cubic_cell_side_angstrom": 14.798, "positions_angstrom": {"Ge": [[6.35, 8.51, 13.83], [8.72, 4.89, 4.72], [6.73, 11.99, 12.65], [9.38, 5.12, 8.35], [12.78, 10.08, 9.15], [14.21, 9.02, 11.7], [9.78, 10.81, 7.48], [3.03, 14.44, 2.56], [1.0, 7.31, 4.02], [9.75, 0.27, 3.29]], "Sb": [[3.61, 3.82, 11.67], [0.02, 10.51, 4.5], [13.25, 5.4, 7.29], [4.47, 11.63, 5.39], [3.93, 7.82, 6.42], [2.78, 8.01, 13.03], [11.79, 2.36, 5.75], [3.95, 12.35, 14.46], [9.47, 0.48, 14.65], [2.55, 4.0, 1.85], [8.57, 12.07, 4.17], [14.05, 9.67, 0.87]], "Se": [[12.64, 4.62, 4.89], [10.03, 12.96, 2.2], [6.33, 4.75, 4.63], [10.32, 12.76, 8.83], [4.61, 12.72, 11.88], [4.56, 3.63, 9.22], [0.64, 3.0, 13.27], [5.98, 6.31, 12.98], [4.22, 1.47, 3.57], [13.13, 0.54, 8.71], [3.41, 9.07, 10.79], [10.24, 7.77, 13.3], [4.54, 3.37, 0.26], [1.74, 9.26, 2.88], [8.57, 13.15, 11.71], [11.82, 1.5, 14.57], [11.49, 4.05, 8.7], [4.85, 9.12, 4.2], [0.6, 12.01, 1.22], [13.79, 11.58, 7.51], [1.12, 10.06, 13.01], [6.53, 12.38, 0.16], [8.44, 1.71, 1.93], [6.14, 8.5, 8.44], [14.54, 8.24, 5.81], [6.66, 14.04, 8.48], [6.76, 3.43, 10.22], [3.35, 0.05, 0.25], [1.66, 5.39, 10.83], [10.15, 2.56, 11.5], [3.89, 12.25, 2.85], [11.99, 1.0, 3.55], [14.65, 8.62, 9.36], [3.14, 0.75, 9.08], [12.68, 9.98, 3.01], [8.81, 6.33, 10.25], [0.78, 2.41, 0.73], [12.45, 10.65, 11.46], [10.68, 10.97, 5.31], [9.68, 4.98, 2.56], [9.54, 6.47, 6.32], [10.77, 8.92, 8.47], [2.14, 1.68, 11.95], [8.1, 8.21, 0.64], [7.48, 10.82, 6.92], [8.63, 14.42, 5.29], [14.62, 5.98, 2.38], [1.52, 6.18, 0.76], [13.84, 6.93, 12.71], [9.19, 2.72, 5.59], [7.6, 9.8, 2.31], [0.62, 1.86, 4.18], [14.63, 13.34, 14.26], [4.7, 0.17, 7.43], [0.13, 3.49, 7.84], [7.21, 9.73, 11.99], [7.14, 8.51, 4.24], [12.01, 10.75, 14.31], [1.72, 13.6, 8.77], [6.12, 6.37, 6.46], [2.44, 10.79, 6.47], [10.75, 7.14, 2.64], [0.76, 14.43, 3.39], [7.95, 3.18, 8.14], [4.34, 9.21, 0.04], [12.32, 13.1, 14.47], [8.31, 2.26, 12.98], [2.77, 5.98, 4.79]], "Te": [[0.83, 13.02, 11.0], [11.35, 6.44, 11.37], [13.16, 14.53, 11.04], [11.59, 3.8, 13.15], [12.08, 13.45, 7.14], [7.35, 0.56, 10.96], [4.56, 7.04, 9.77], [6.06, 11.49, 8.95], [6.17, 5.28, 0.58], [2.74, 1.96, 5.58], [1.97, 5.25, 8.3], [11.97, 7.03, 0.39]]}}, "density": {"method": "The volume that VASP's r²SCAN+rVV10 gave after the learned potential's quench.", "known_error": "It was about 4% under the measured density in 32 chalcogenide glasses and films.", "g_per_cm3": 4.66}, "thermal_conductivity": {"method": "Calculated by the harmonic theory of Allen and Feldman, in r²SCAN+rVV10 without spin, by our plane-wave PAW DFT code. That relaxed the cell's atoms again at its volume, to 0.003 eV/Å, and found its force constants by perturbation theory, at 300 eV and Γ. They were interpolated to 4×4×4 wavevectors, with the long-ranged forces of the Born charges. A mode's diffusivity sums its couplings to the others by the heat flux, and we gave that sum's delta function a Gaussian's standard deviation of 0.34 meV, which is four spacings of the lower half of the modes. The modes have Bose–Einstein statistics, and the structure is frozen at every temperature. Anharmonicity, the long free paths of sound waves, any electrons' heat and a film's interfaces are left out.", "known_error": "It usually reads low, and it failed its check on changes. For about 35 chalcogenide glasses and films at room temperature, it gave a median of about 0.75 of the measured value, and 0.6 to 1.15 for eight in ten. Most bulk selenides read about 0.7, as did Ge₂Sb₂Te₅, the best-measured film, while one laboratory's films and two Te-rich glasses mostly read high. It followed the changes among bulk Ge–Ga–Se glasses, but among like tellurides it did worse than assuming none. Other temperatures are unchecked, and many such glasses soften or crystallise below 600 K.", "cautions": ["Some of these results are doubtful; see the notes after them."], "at_300_k_w_per_m_k": 0.138, "along_x_y_and_z_at_300_k_w_per_m_k": [0.123, 0.125, 0.166], "by_temperature_w_per_m_k": {"100 K": 0.127, "150 K": 0.133, "200 K": 0.136, "250 K": 0.137, "300 K": 0.138, "400 K": 0.139, "500 K": 0.139, "600 K": 0.139}, "notes_on_the_results": {"cautions": ["In this cell, some interpolated modes away from Γ are imaginary, and are left out."]}}, "dielectric_response": {"method": "Perturbation theory in r²SCAN+rVV10 by our DFT code, on one shifted k-point, with the ions' part from the harmonic modes at Γ. One soft mode can dominate that part in a cell.", "known_error": "These weren't checked against measurements, and defect levels in a quenched cell's gap can inflate them. In 99 chalcogenide cells the electronic constant was a median 6% above that of a method in VASP, and the static one 9%.", "electronic_dielectric_constant": 9.07, "static_dielectric_constant": 16.9, "mean_born_charges_e": {"Ge": 2.53, "Sb": 2.83, "Se": -1.1, "Te": 1.29}}, "run_times": ["r²SCAN+rVV10 relaxation, perturbation theory with a field and Allen–Feldman sums in our DFT code (102 atoms): 3,277 s on 16 vCPUs (AMD EPYC)."]}